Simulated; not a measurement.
{"formula": "BaMg2Sb2", "space_group": "I4/mmm", "property": "effective masses", "method": {"name": "r²SCAN+rVV10 without spin–orbit coupling or phonons, as the bare bands' conductivity masses, averaged over each edge's carriers at 300 K", "program": "The DFT code and BoltzTraP2 26.3.1", "known_error": "In our tests against HSE06 with spin–orbit coupling, r²SCAN's mean masses were 8% off for the electrons of 12 semiconductors and 13% off for the holes of nine, which were mostly too light."}, "notes": ["A carrier's mass is the harmonic mean over directions.", "The distance to the next band is the least at one k-point, among the states within 0.1 eV of the edge.", "Spin–orbit coupling on its heavy atoms can change the masses markedly.", "Coordinates of k are in the reciprocal axes of the conventional cell.", "The remaining notes are on the crystal's structure and ground state.", "Without spin–orbit coupling, a narrow gap in r²SCAN+rVV10 of a compound of Sb, Te, Hg or Tl can be too wide as well as too narrow."], "caution": "Some of these results are doubtful; see the notes after them.", "values": {"electron_mass_mₑ": 0.42, "electron_masses_by_direction_mₑ": {"in the ab plane": 0.32, "along c": 1.2}, "electron_density_of_states_mass_mₑ": 0.6, "effective_density_of_conduction_states_at_300_K_per_cm3": 1.2e+19, "conduction_bottom_at": "zone-boundary point k = (0, 0, 1)", "distance_to_the_next_conduction_band_eV": 0.05, "hole_mass_mₑ": 0.46, "hole_masses_by_direction_mₑ": {"in the ab plane": 1.2, "along c": 0.21}, "hole_density_of_states_mass_mₑ": 1.8, "effective_density_of_valence_states_at_300_K_per_cm3": 6.1e+19, "valence_top_at": "near k = (0.17, 0.17, 0)", "distance_to_the_next_valence_band_eV": 0.39}, "structure": {"cell": {"a": 4.55, "c": 14.722}, "sites": [["Ba", "2a", 0, 0, 0], ["Mg", "4d", 0, 0.5, 0.25], ["Sb", "4e", 0, 0, 0.3685]], "relaxed_in": "r²SCAN+rVV10", "starting_structure": "a calculated one from the Open Quantum Materials Database"}, "ground_state": {"method": "r²SCAN+rVV10", "program": "dft", "energy_above_hull_meV_per_atom": 37, "magnetic_order": "none"}, "notes_on_the_results": {"notes": ["With spin–orbit coupling the valence top is at Γ, so the holes' masses may differ from these.", "The remaining notes are on the crystal's structure and ground state.", "The crystal lies 37 meV per atom above another structure of this formula, a measured one (COD 7221202) in space group P-3m1."]}, "run_times": {"this_property": ["r²SCAN+rVV10 single point with band energies, 2 runs (5 atoms, 147 k-points): 6 s (bands at 1 k-point) and 10 s (bands at 48 k-points) on 4 vCPUs (AMD EPYC).", "r²SCAN+rVV10 single point with band energies, 5 runs (5 atoms, 147 k-points): from 6 s (bands at 213 k-points) to 10 s (bands at 254 k-points) on 16 vCPUs (AMD EPYC), summing to 40 s.", "BoltzTraP2, band interpolation and Boltzmann transport (5 atoms, 5 bands, 727 irreducible k-points): 26 s on 4 vCPUs (AMD EPYC).", "Together these used 13 vCPU-minutes."]}}